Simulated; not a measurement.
{"formula": "Bi2Se3", "space_group": "R-3m", "property": "relaxed structure and formation energy", "method": {"name": "r²SCAN+rVV10", "program": "dft", "known_error": "On layered crystals in our tests, it missed measured formation enthalpies by 0.08 eV per atom and volumes by 1.9% on average. Its competing phases and elements may have used one too. Put on one zero, their energies agreed within 0.13 meV per atom in nine of ten, but about one magnetic run in fifty ended in another state."}, "notes": ["A learned potential took the relaxation's first steps, and DFT finished it. No distortion of lower symmetry was looked for, except any that an order of spins or orbitals brings, so the crystal may be unstable against one.", "The hull is built from a list of measured and predicted phases of these elements, in the same method. Most of those were relaxed by a learned potential and then loosely by DFT, which in a few left the potential's cell as it was.", "Without spin–orbit coupling, which lowers free atoms of Tl, Pb, Bi and Po, the cohesive energy is too high.", "A label such as Se1 counts that element's sites, in the structure's order.", "The formation energy is relative to rhombohedral Bi and trigonal Se.", "Without spin–orbit coupling, the gap in r²SCAN+rVV10 of a compound of Pb, Bi or Po can be far wider than the real one, as it is in PbTe and Bi₂Te₃.", "With spin–orbit coupling a gap in r²SCAN+rVV10 is usually too narrow, so it needn't be nearer the real one than the gap without."], "caution": "Some of these results are doubtful; see the notes after them.", "values": {"formation_energy_eV_per_atom": -0.439, "energy_above_hull_meV_per_atom": 0, "cohesive_energy_eV_per_atom": 3.08, "band_gap_eV": 0.61, "gap_is_direct": true, "least_direct_gap_eV": 0.61, "density_g_per_cm3": 7.48, "volume_Å3_per_atom": 29.09, "magnetic_order": "none", "formation_energy_with_spin_orbit_eV_per_atom": -0.335, "band_gap_with_spin_orbit_eV": 0.0, "states_at_fermi_level_with_spin_orbit_per_eV_per_atom": null, "dimensions_of_bonding": 2, "is_polar": false, "nearest_neighbours_Å": {"Bi–Se": 2.85}, "neighbours": {"Bi": "6 Se (3 at 2.85 and 3 at 3.08 Å) [BiSe₆ octahedron, angles 85 to 93°]", "Se1": "6 Bi at 3.08 Å", "Se2": "3 Bi at 2.85 Å"}, "lowest_mixture_of_other_formulas": [{"formula": "BiSe2", "space_group": "C2/m", "share_of_atoms": 0.514, "formation_energy_eV_per_atom": -0.35, "structure_is_from": "the Materials Project"}, {"formula": "Bi8Se9", "space_group": "R-3m", "share_of_atoms": 0.486, "formation_energy_eV_per_atom": -0.383, "structure_is_from": "the Materials Project"}], "energy_above_that_mixture_meV_per_atom": -72}, "measured": ["Measured at an unlisted temperature: a = 4.143 Å and c = 28.636 Å (Nakajima, Journal of Physics and Chemistry of Solids, 1963; COD 9011965). The relaxed volume is 2.5% larger. In the measured cell, the relaxed fractional coordinates put every atom within 0.08 Å of its measured place.", "The measured enthalpy of formation is −0.289 eV per atom, at 298 K, by electromotive force measurements, taken here to be of the form with space group R-3m (Hasanova et al., Condensed Matter and Interphases, 2020).", "The measured band gap is 0.2 eV, at 1.6 K, by Landau-level spectroscopy, on a film, taken here to be of the form with space group R-3m (Orlita et al., arXiv:1504.02791, 2015).", "The measured topological class is that of a strong topological insulator, by angle-resolved photoemission, on a single crystal (Xia et al., arXiv:0908.3513, 2009).", "The measured electron mass is 0.124 mₑ, a cyclotron mass in the basal plane, at low temperatures, by Shubnikov–de Haas oscillations, on single crystals (Paulino and Avila, arXiv:2306.00827, 2023).", "The measured Debye temperature is 182 K, from the low-temperature heat capacity (Shoemake et al., Physical Review, 1969).", "The measured pressure of the first change of structure is about 9.5 GPa, to a sevenfold-coordinated monoclinic C2/m phase, at room temperature, by x-ray diffraction (Kirshenbaum et al., arXiv:1302.6488, 2013).", "The measured melting point is 978 K, by differential thermal analysis (Zeynalova, thesis, 2023).", "The measured standard entropy is 49.02 J/(K·mol of atoms), at 298 K, by electromotive force measurements (Hasanova et al., Condensed Matter and Interphases, 2020).", "The measured linear thermal expansion is 13.67 × 10⁻⁶/K, at 270 K, by x-ray diffraction, on a powder (Chen et al., arXiv:1112.1608, 2011).", "The measured linear thermal expansion is (19 ± 3) × 10⁻⁶/K, along c, at 270 K, by x-ray diffraction, on a powder (Chen et al., arXiv:1112.1608, 2011).", "The measured linear thermal expansion is (11 ± 1) × 10⁻⁶/K, in the basal plane, at 270 K, by x-ray diffraction, on a powder (Chen et al., arXiv:1112.1608, 2011).", "The measured thermal conductivity of the lattice is about 1.63 W/(m K), in the basal plane, the lattice's part, at room temperature, on a bulk sample (quoted by Paulatto et al., arXiv:1912.06440, 2019).", "The measured highest Raman-active phonon that isn't an LO mode is 178 cm⁻¹, at 4 K, by Raman scattering, on a single crystal (Tian et al., Physical Review B, 2017).", "The measured static permittivity is 113, in the basal plane, at 15 K, from far-infrared reflectivity, on a single crystal (Richter et al., Physica Status Solidi B, 1977).", "The measured electronic permittivity is 29, in the basal plane (quoted by Richter et al., Physica Status Solidi B, 1977).", "A measured enthalpy of formation is usually for about 298 K, and from the elements in their standard states. It includes zero-point motion and the heat that the compound and its elements take up from 0 K, which a calculated formation energy leaves out.", "A measured gap includes the effects of vibrations and of spin–orbit coupling, which usually narrow it, and an optical one is lower again by the exciton's binding. Where the gap is indirect, a value that isn't said to be direct or indirect may be the lowest direct gap.", "Measured: band gap 0.27 eV (tetradymite, 298 K).", "Measured: band gap 0.3 eV (quintuple-layer structure, ARPES).", "Measured: cohesive energy 2.62 eV per atom (heats of formation).", "Measured: density 7.68 g/cm³ (paraguanajuatite, single crystal).", "Measured: density 7.5 g/cm³ (hexagonal, 298 K).", "Measured: density 7.51 g/cm³ (tetradymite).", "Measured: formation enthalpy -33.5 kcal/mol (298 K, high-temperature calorimetry).", "Measured: formation enthalpy -145.5 kJ/mol (298.15 K, selected average of experimental determinations).", "Measured: optical gap 0.29 eV (295 K, onset of interband absorption in infrared transmittance).", "Measured: volume 28.38 Å³/atom (diffraction)."], "structure": {"cell": {"a": 4.144, "c": 29.345}, "sites": [["Bi", "6c", 0, 0, 0.3992], ["Se", "3a", 0, 0, 0], ["Se", "6c", 0, 0, 0.2145]], "relaxed_in": "r²SCAN+rVV10", "before_relaxation": {"source": "a measured one from the Crystallography Open Database", "space_group": "R-3m", "cell": {"a": 4.143, "c": 28.636}, "sites": [["Bi", "6c", 0, 0, 0.4008], ["Se", "3a", 0, 0, 0], ["Se", "6c", 0, 0, 0.2117]]}}, "notes_on_the_results": {"notes": ["The values with spin–orbit coupling rest on a further run, with no atom moved. All the others leave it out. In our tests on four compounds of Pb, formation energies lay 0.12 eV per atom below measured enthalpies on average without the coupling, and 0.03 below with it. Its states at the Fermi level have no value with spin–orbit coupling, since the mesh of k-points doesn't resolve so few.", "With a gap as narrow as this crystal's, r²SCAN+rVV10 can put the wrong valley lowest, as it does in Ge.", "Through its 6 Se, Bi shares edges with 9 Bi, and corners with 3 Bi (Bi–Se–Bi 180°).", "The strongest bonds, judged by their lengths, form layers, and the shortest contact between those is Se–Se at 3.69 Å.", "Another structure of this formula, a measured one (COD 9013424) in space group Pnma, lies 11 meV per atom above the crystal.", "The relaxed crystal is itself among the listed phases, one from the Materials Project, and the Materials Project or the COD lists a sample in its space group.", "No moments survive from a start with parallel spins.", "The band gap is direct, at Γ.", "With spin–orbit coupling any gap is at most 0.03 eV."]}, "run_times": {"relaxation_and_ground_state": ["r²SCAN+rVV10 single point, 2 runs (5 atoms, 100 k-points): 5 s and 9 s (spin-polarised) on 4 vCPUs (Intel Xeon).", "r²SCAN+rVV10 relaxation, 2 runs (5 atoms): 16 s (338 k-points, 6 steps) and 17 s (121 k-points, 7 steps) on 4 vCPUs (Intel Xeon).", "r²SCAN+rVV10 single point with band energies, 2 runs (5 atoms, 200 k-points): 4 s (bands at 7 k-points) and 8 s (bands at 104 k-points) on 4 vCPUs (AMD EPYC 9R45).", "r²SCAN+rVV10+SOC single point with band energies (5 atoms, 100 k-points, bands at 9 k-points): 8 s on 4 vCPUs (AMD EPYC 9R45).", "r²SCAN+rVV10+SOC single point with density of states (5 atoms, 121 k-points, 968-point k-mesh for the density of states): 62 s on 16 vCPUs (AMD EPYC).", "Together these used 21 vCPU-minutes."]}}